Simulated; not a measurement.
{"formula": "Ir2SnGe", "space_group": "P2_1/c", "property": "relaxed structure and formation energy", "method": {"name": "r²SCAN", "program": "our DFT code", "known_error": "On alloys and other crystals with few anions or none in our tests, it missed measured formation enthalpies by 0.05 eV per atom and volumes by 1.5% on average. Its competing phases and elements may have used any of our builds. Put on one zero, their energies agreed within 0.13 meV per atom in nine of ten, but about one magnetic run in fifty ended in another state."}, "notes": ["A learned potential took the relaxation's first steps, and DFT finished it. No distortion of lower symmetry was looked for, except any that an order of spins or orbitals brings, so the crystal may be unstable against one.", "The values with spin–orbit coupling rest on a further run, with no atom moved. All the others leave it out. In our tests on six compounds, our DFT code and VASP differed by 0.01 eV per atom on average in the coupling's effect on the formation energy.", "The hull is built from a list of measured and predicted phases of these elements, in the same method. Most of those were relaxed by a learned potential and then loosely by DFT, which in a few left the potential's cell as it was.", "In our tests the cohesive energies of 22 transition metals missed by 0.4 eV per atom on average, and a compound carries its elements' errors in proportion.", "The states at the Fermi level are averaged over about 0.1 eV.", "A label such as Ir1 counts that element's sites, in the structure's order.", "The formation energy is relative to fcc Ir, grey Sn and diamond Ge.", "r²SCAN puts grey tin, the reference for Sn, about 0.1 eV per atom too far below white tin, the metal (against the real difference in Mehl et al., arXiv:2010.07168). So a metal's formation energy can be about 0.1 eV too high for each Sn atom, as our fit to measured intermetallics also finds, with a wide scatter. That changes its energy above the hull only where elemental Sn is a competing phase."], "caution": "Some of these results are doubtful; see the notes after them.", "values": {"formation_energy_eV_per_atom": -0.318, "energy_above_hull_meV_per_atom": 0, "cohesive_energy_eV_per_atom": 5.67, "band_gap_eV": 0.0, "states_at_fermi_level_per_eV_per_atom": 0.37, "unenhanced_sommerfeld_coefficient_mJ_per_K2_per_mol_of_atoms": 0.87, "density_g_per_cm3": 13.89, "volume_Å3_per_atom": 17.2, "magnetic_order": "none", "formation_energy_with_spin_orbit_eV_per_atom": -0.29, "band_gap_with_spin_orbit_eV": 0.0, "states_at_fermi_level_with_spin_orbit_per_eV_per_atom": 0.39, "dimensions_of_bonding": 3, "is_polar": false, "nearest_neighbours_Å": {"Ir–Ge": 2.46, "Ir–Sn": 2.7}, "neighbours": {"Ir1": "4 Ge (2 at 2.49, 1 at 2.51 and 1 at 2.53 Å), 2 Sn at 2.73 Å and 2 Ir at 2.87 Å", "Ir2": "2 Ge at 2.46 and 2.54 Å, 4 Sn (1 at 2.70, 1 at 2.71 and 2 at 2.75 Å) and 2 Ir at 2.86 Å", "Sn": "6 Ir at 2.70 to 2.75 Å, 1 Ge at 3.22 Å and 1 Sn at 3.28 Å", "Ge": "6 Ir at 2.46 to 2.54 Å, 1 Ge at 2.99 Å and 1 Sn at 3.22 Å"}, "lowest_mixture_of_other_formulas": [{"formula": "IrGe", "space_group": "Pnma", "share_of_atoms": 0.5, "formation_energy_eV_per_atom": -0.335, "structure_is_from": "the Materials Project"}, {"formula": "IrSn", "space_group": "P6_3/mmc", "share_of_atoms": 0.5, "formation_energy_eV_per_atom": -0.253, "structure_is_from": "the Materials Project"}], "energy_above_that_mixture_meV_per_atom": -24}, "structure": {"cell": {"a": 7.376, "b": 6.571, "c": 5.679, "beta": 90.1}, "sites": [["Ir", "4e", 0.0969, 0.2158, 0.006], ["Ir", "4e", 0.3362, 0.7238, 0.4927], ["Sn", "4e", 0.3801, 0.098, 0.2841], ["Ge", "4e", 0.1199, 0.5572, 0.2025]], "relaxed_in": "r²SCAN", "before_relaxation": {"source": "a guess, made by putting other elements into another crystal's structure, and relaxing or resizing it with learned potentials", "space_group": "P2_1/c", "cell": {"a": 7.434, "b": 6.602, "c": 5.628, "beta": 90.2}, "sites": [["Ir", "4e", 0.0982, 0.2156, 0.0081], ["Ir", "4e", 0.3375, 0.7228, 0.4938], ["Sn", "4e", 0.38, 0.0978, 0.2845], ["Ge", "4e", 0.1201, 0.5584, 0.2032]]}}, "notes_on_the_results": {"notes": ["Learned potentials relaxed some other structures of this formula and put them higher, and DFT didn't calculate them, so one may still be lower. The nearest is in space group Pmmn, and is estimated to lie about 15 meV per atom higher.", "The relaxed crystal is itself among the listed phases, one built by analogy with a form of Rh₂SnGe.", "No lower state came from starting with parallel spins."]}, "run_times": {"relaxation_and_ground_state": ["The learned potential PET-MAD, first guess at the structure, which DFT may not use (16 atoms): 9 s on 4 vCPUs (AMD EPYC).", "Our DFT code, r²SCAN single point, 2 runs (16 atoms): 35 s (36 k-points, spin-polarised) and 41 s (120 k-points, light settings) on 4 vCPUs (Intel Xeon).", "Our DFT code, r²SCAN single point, 3 runs (16 atoms): from 16 s (120 k-points, spin-polarised, light settings) to 28 s (336 k-points) on 16 vCPUs (Intel Xeon), summing to 64 s.", "Our DFT code, r²SCAN relaxation (16 atoms, 144 k-points, 8 steps): 46 s on 16 vCPUs (Intel Xeon).", "Our DFT code, r²SCAN single point with band energies (16 atoms, 160 k-points, bands at 246 k-points): 56 s on 16 vCPUs (Intel Xeon).", "Our DFT code, r²SCAN single point with density of states (16 atoms, 80 k-points, 640-point k-mesh for the density of states): 36 s on 16 vCPUs (Intel Xeon).", "Our DFT code, r²SCAN+SOC single point with density of states (16 atoms, 80 k-points, 640-point k-mesh for the density of states): 86 s on 16 vCPUs (Intel Xeon).", "Together these used 82 vCPU-minutes."]}}